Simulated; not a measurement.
{"formula": "Mn3S4", "space_group": "P-1", "property": "relaxed structure and formation energy", "method": {"name": "r²SCAN", "program": "dft", "known_error": "On compounds other than oxides and halides in our tests, it missed measured formation enthalpies by 0.06 eV per atom and volumes by 1.6% on average. Its competing phases and elements may have used any of our builds. Put on one zero, their energies agreed within 0.13 meV per atom in nine of ten, but about one magnetic run in fifty ended in another state."}, "notes": ["A learned potential took the relaxation's first steps, and DFT finished it. No distortion of lower symmetry was looked for, except any that an order of spins or orbitals brings, so the crystal may be unstable against one.", "The hull is built from a list of measured and predicted phases of these elements, in the same method. Most of those were relaxed by a learned potential and then loosely by DFT, which in a few left the potential's cell as it was.", "In our tests the cohesive energies of 22 transition metals missed by 0.4 eV per atom on average, and a compound carries its elements' errors in proportion.", "A label such as Mn1 counts that element's sites, in the structure's order.", "The formation energy is relative to antiferromagnetic δ-Mn (lower in r²SCAN than its usual form) and orthorhombic S₈.", "Its gap is called direct or indirect in the zone of the magnetic cell, which is twice as large as the crystal's primitive cell and folds its bands.", "r²SCAN can choose the wrong magnetic order, or give one to a crystal that really has none."], "caution": "Some of these results are doubtful; see the notes after them.", "values": {"formation_energy_eV_per_atom": -0.954, "energy_above_hull_meV_per_atom": 21, "cohesive_energy_eV_per_atom": 4.03, "band_gap_eV": 0.14, "gap_is_direct": false, "least_direct_gap_eV": 0.53, "density_g_per_cm3": 3.8, "volume_Å3_per_atom": 18.29, "magnetic_order": "antiferromagnetic", "kind_of_order_is_decided_in_this_method": true, "net_moment_μB_per_formula_unit": 0.0, "dimensions_of_bonding": 3, "is_polar": false, "nearest_neighbours_Å": {"Mn–S": 2.34}, "neighbours": {"Mn1": "6 S (2 at 2.53, 2 at 2.54 and 2 at 2.57 Å) [MnS₆ octahedron, angles 81 to 99°]", "Mn2": "6 S (5 at 2.34 to 2.53 and 1 at 3.11 Å) [MnS₆ octahedron, uneven bonds, angles 81 to 101°]", "S1": "4 Mn at 2.34 to 2.54 Å", "S2": "5 Mn (4 at 2.36 to 2.57 and 1 at 3.11 Å)"}, "shortest_distances_of_other_pairs_Å": {"Mn–Mn": 3.15}, "lowest_mixture_of_other_formulas": [{"formula": "MnS", "space_group": "F-43m", "share_of_atoms": 0.571, "formation_energy_eV_per_atom": -1.12, "structure_is_from": "the Materials Project"}, {"formula": "MnS2", "space_group": "P-3m1", "share_of_atoms": 0.429, "formation_energy_eV_per_atom": -0.782, "structure_is_by_analogy": true}], "energy_above_that_mixture_meV_per_atom": 21}, "structure": {"cell": {"a": 3.691, "b": 6.065, "c": 6.495, "alpha": 64.99, "beta": 76.34, "gamma": 83.9}, "sites": [["Mn", "1a", 0, 0, 0], ["Mn", "2i", 0.3117, 0.2893, 0.4636], ["S", "2i", 0.1131, 0.4489, 0.7448], ["S", "2i", 0.3915, 0.0335, 0.2641]], "relaxed_in": "r²SCAN", "before_relaxation": {"source": "a calculated one from the Alexandria database", "space_group": "C2/m", "cell": {"a": 12.56, "b": 3.408, "c": 5.881, "beta": 117.81}, "sites": [["Mn", "2a", 0, 0, 0], ["Mn", "4i", 0.2547, 0, 0.2303], ["S", "4i", 0.1246, 0, 0.7903], ["S", "4i", 0.3634, 0, 0.6984]]}}, "notes_on_the_results": {"notes": ["The crystal's relaxation began in space group C2/m with 7 atoms in the primitive cell, and didn't keep that symmetry.", "Through its 6 S, Mn1 shares faces with 2 Mn, edges with 2 Mn, and corners with 12 Mn (Mn–S–Mn 123 to 136°). Through its 6 S, Mn2 shares a face with 1 Mn, edges with 6 Mn, and corners with 6 Mn (Mn–S–Mn 123 to 136°).", "The MnS in the mixture lies 45 meV per atom below its usual form, which is in space group Fm-3m (COD 9008675).", "Another structure of this formula, one built by analogy with a form of Co₃S₄, in space group Fd-3m, lies 10 meV per atom above the crystal.", "Against the structure on which the magnetic orders were first compared, the lowest one's relaxation strains the crystal by up to 8.9% and shifts atoms by up to 0.16 Å.", "Calculated moments can open a gap as narrow as this crystal's in one that is really a metal, as r²SCAN's do in TaSe₂, though a real gap may also be wider."]}, "run_times": {"relaxation_and_ground_state": ["The learned potential PET-OMat, first guess at the structure, which DFT may not use (7 atoms): 10 s on 4 vCPUs (AMD EPYC).", "r²SCAN single point, 4 runs (7 atoms, spin-polarised): from 12 s (96 k-points) to 19 s (384 k-points, light settings) on 4 vCPUs (AMD EPYC), summing to 61 s.", "r²SCAN single point, 27 runs (spin-polarised): from 6 s (7 atoms, 480 k-points, light settings) to 29 s (14 atoms, 336 k-points) on 16 vCPUs (AMD EPYC), summing to 5.7 min.", "r²SCAN relaxation, 11 runs (spin-polarised): from 11 s (14 atoms, 80 k-points, 2 steps) to 50 s (14 atoms, 180 k-points, 11 steps) on 16 vCPUs (AMD EPYC), summing to 4.5 min.", "r²SCAN single point with band energies, 3 runs (14 atoms, 384 k-points, spin-polarised): from 27 s (bands at 38 k-points) to 34 s (bands at 301 k-points) on 16 vCPUs (AMD EPYC), summing to 89 s.", "Together these used 3.2 vCPU-hours."]}}